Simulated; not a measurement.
{"formula": "Rb2SbClF6", "space_group": "C2/m", "property": "band gap", "method": {"name": "HSE06, without phonons or spin–orbit coupling, but for the values that name the coupling", "program": "dft", "known_error": "In our tests on 31 oxides and halides of Zn, Cd, Ga, In, Ge, Sn or Sb, HSE06's gap was nearly always narrower than the measured one, by 0.55 eV on average."}, "notes": ["The change that spin–orbit coupling makes to the gap is from HSE06 made self-consistent with it."], "structure": {"cell": {"a": 11.549, "b": 8.226, "c": 5.182, "beta": 112.02}, "sites": [["Rb", "4i", 0.3183, 0, 0.8538], ["Sb", "2a", 0, 0, 0], ["Cl", "2d", 0, 0.5, 0.5], ["F", "4i", 0.0928, 0, 0.3872], ["F", "8j", 0.1103, 0.1619, 0.9636]], "relaxed_in": "r²SCAN", "starting_structure": "a calculated one from the Alexandria database"}, "values": {"band_gap_eV": 3.85, "gap_type": "direct", "valence_top_at": "Γ", "conduction_bottom_at": "Γ", "least_direct_gap_eV": 3.85, "band_gap_with_spin_orbit_eV": 3.85, "least_direct_gap_with_spin_orbit_eV": 3.85}, "ground_state": {"method": "r²SCAN", "program": "dft", "energy_above_hull_meV_per_atom": 52, "band_gap_eV": 2.98, "band_gap_with_spin_orbit_eV": 2.98, "magnetic_order": "none"}, "notes_on_the_results": {"notes": ["The remaining notes are on the crystal's structure and ground state.", "The crystal's relaxation began in space group P-1 with 10 atoms in the primitive cell, and ended within 0.03 Å of the higher symmetry of space group C2/m."]}, "run_times": {"this_property": ["HSE06 single point with band energies (10 atoms, 45 k-points, bands at 7 k-points): 22 s on 16 vCPUs (Intel Xeon).", "HSE06 single point (10 atoms, 18 k-points): 8 s on 16 vCPUs (Intel Xeon).", "HSE06+SOC single point (10 atoms, 18 k-points): 51 s on 16 vCPUs (Intel Xeon).", "Together these used 22 vCPU-minutes."]}}